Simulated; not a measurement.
{"formula": "C20H26N4O6S2", "space_group": "P-1", "property": "band gap", "method": {"name": "HSE06, without phonons or spin–orbit coupling, but for the values that name the coupling", "program": "dft", "known_error": ""}, "notes": ["Coordinates of k are in the reciprocal axes of the conventional cell."], "structure": {"cell": {"a": 7.679, "b": 8.343, "c": 8.891, "alpha": 77.29, "beta": 85.46, "gamma": 84.13}, "sites": [["C", "2i", 0.0373, 0.2569, 0.434], ["C", "2i", 0.0289, 0.5656, 0.0293], ["C", "2i", 0.2015, 0.9436, 0.8856], ["C", "2i", 0.2753, 0.0683, 0.1044], ["C", "2i", 0.2786, 0.0682, 0.9467], ["C", "2i", 0.3028, 0.6292, 0.5764], ["C", "2i", 0.3609, 0.181, 0.1574], ["C", "2i", 0.369, 0.1891, 0.8408], ["C", "2i", 0.4514, 0.2975, 0.0518], ["C", "2i", 0.4548, 0.3029, 0.8951], ["H", "2i", 0.0179, 0.2297, 0.3224], ["H", "2i", 0.0249, 0.556, 0.154], ["H", "2i", 0.0678, 0.3846, 0.421], ["H", "2i", 0.1382, 0.1709, 0.4938], ["H", "2i", 0.1485, 0.7946, 0.1058], ["H", "2i", 0.205, 0.9787, 0.1872], ["H", "2i", 0.2595, 0.5058, 0.5907], ["H", "2i", 0.2927, 0.6681, 0.6864], ["H", "2i", 0.3112, 0.1022, 0.6774], ["H", "2i", 0.3599, 0.1769, 0.28], ["H", "2i", 0.4352, 0.6357, 0.5231], ["H", "2i", 0.5235, 0.3828, 0.0928], ["H", "2i", 0.5299, 0.3886, 0.8119], ["O", "2i", 0.1467, 0.6996, 0.311], ["O", "2i", 0.1966, 0.954, 0.7436], ["O", "2i", 0.3796, 0.1949, 0.6885], ["N", "2i", 0.0838, 0.6908, 0.9304], ["N", "2i", 0.1392, 0.8122, 0.988], ["S", "2i", 0.1623, 0.7738, 0.4502]], "relaxed_in": "r²SCAN+rVV10", "starting_structure": "a measured one from the Crystallography Open Database"}, "values": {"band_gap_eV": 3.02, "gap_type": "direct", "valence_top_at": "zone-boundary point k = (0, 0.5, 0.5)", "conduction_bottom_at": "zone-boundary point k = (0, 0.5, 0.5)", "least_direct_gap_eV": 3.02, "band_gap_with_spin_orbit_eV": 3.02}, "ground_state": {"method": "r²SCAN+rVV10", "program": "dft", "energy_above_hull_meV_per_atom": 238, "band_gap_eV": 2.27, "magnetic_order": "none"}, "notes_on_the_results": {"notes": ["The conduction bands are as low at the zone-boundary point k = (0, 0.5, 0), to within 0.01 eV.", "Spin–orbit coupling doesn't change the gap in r²SCAN on this structure, and so is taken not to change HSE06's.", "The remaining notes are on the crystal's structure and ground state.", "Its volume ends 7% smaller than in the measured structure from which it began. The calculation leaves out thermal and zero-point expansion."]}, "run_times": {"this_property": ["HSE06 single point with band energies (58 atoms, 3×3×3 k-mesh, bands at 7 k-points): 29 s on 32 vCPUs (Intel Xeon).", "r²SCAN single point, 2 runs (58 atoms): 10 s (3×3×3 k-mesh) and 20 s (80 k-points) on 16 vCPUs (AMD EPYC).", "r²SCAN single point with band energies, 3 runs (58 atoms, 3×3×3 k-mesh): from 11 s (bands at 15 k-points) to 24 s (bands at 108 k-points) on 16 vCPUs (AMD EPYC), summing to 54 s.", "r²SCAN+SOC single point with band energies (58 atoms, 3×3×3 k-mesh, with a search for the band edges over many further k-points): 27 s on 16 vCPUs (AMD EPYC).", "Together these used 45 vCPU-minutes.", "Of these, the runs added for a study of the band edges with spin–orbit coupling (methods run: r²SCAN, r²SCAN+SOC) used 30 vCPU-minutes.", "A calculation may also rest on runs that weren't added for it."]}}